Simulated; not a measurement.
{"formula": "SrCrNpO6", "space_group": "P-31c", "property": "magnetic ground state among collinear orders", "method": {"name": "r²SCAN", "program": "dft", "known_error": "On compounds of Ce, Yb and the actinides in our tests, it told rightly whether a magnet has a net moment or is an antiferromagnet in 29 of 41, and gave moments to 30 of 43 that have no magnetic order."}, "notes": ["The moments are spins alone, and a site's is that within a sphere whose radius is about 0.4 of its atom's shortest bond.", "The values with spin–orbit coupling rest on a further run, with no atom moved and the spins started along c. All the others leave it out. A small change in an actinide's spin doesn't show that the coupling matters little.", "A partly filled 5f shell has several states in r²SCAN, and a calculation can end in one that is up to 0.1 eV per atom above the lowest, with another gap and another ranking of the magnetic orders.", "The moments on neptunium are the spins alone, without the orbital moment, which opposes the spin and is usually as large or larger. The real moments on neptunium, and their order, may be quite different, or they may vanish.", "r²SCAN puts the filled 5f levels of neptunium too high and the empty ones too low, so the real gap may be much wider than r²SCAN's, as it was by 1.5 to 2 eV in our tests of three dioxides."], "caution": "Some of these results are doubtful; see the notes after them.", "structure": {"cell": {"a": 5.313, "c": 10.663}, "sites": [["Sr", "2b", 0, 0, 0], ["Cr", "2c", "1/3", "2/3", 0.25], ["Np", "2d", "2/3", "1/3", 0.25], ["O", "12i", 0.0199, 0.3812, 0.1491]], "relaxed_in": "r²SCAN", "starting_structure": "a calculated one from the Alexandria database"}, "values": {"magnetic_order": "ferromagnetic", "kind_of_order_is_decided_in_this_method": false, "net_moment_μB_per_formula_unit": 3.0, "magnetisation_T": 0.27, "site_moments_μB": {"Cr": 1.57, "Np": 1.09, "O": -0.05}, "with_spin_orbit": {"sizes_of_spin_moments_μB": {"Cr": 1.57, "Np": 1.0}, "net_spin_moment_μB_per_formula_unit": 2.93}, "without_it_on_the_same_k_points": {"sizes_of_spin_moments_μB": {"Cr": 1.57, "Np": 1.09}, "net_spin_moment_μB_per_formula_unit": 3.0}, "list_of_orders_from_another_structure_or_filling": [{"order": "parallel spins", "energy_meV_per_magnetic_atom": 0}, {"order": "spins opposed in none of the Cr–Np pairs at 3.05 Å, none at 3.10 Å, all at 5.33 Å and all of the Cr–Cr pairs at 6.06 Å", "energy_meV_per_magnetic_atom": 0.3}, {"order": "spins opposed in none of the Cr–Np pairs at 3.05 Å, all at 3.10 Å, none at 5.33 Å and none of the Cr–Cr pairs at 6.06 Å", "energy_meV_per_magnetic_atom": 2.3}, {"order": "spins opposed in all of the Cr–Np pairs at 3.05 Å, none at 3.10 Å, none at 5.33 Å and all of the Cr–Cr pairs at 6.06 Å", "energy_meV_per_magnetic_atom": 35}, {"order": "Cr opposed to Np (spins opposed in all of the Cr–Np pairs at 3.05 Å, all at 3.10 Å, all at 5.33 Å and none of the Cr–Cr pairs at 6.06 Å)", "energy_meV_per_magnetic_atom": 37}]}, "ground_state": {"method": "r²SCAN", "program": "dft", "energy_above_hull_meV_per_atom": 91}, "notes_on_the_results": {"notes": ["By their coarse meshes of k-points, the list's energies can be several meV off.", "The runs in the list of orders had another structure, spin state or filling of the orbitals than the ground state, so their energies don't measure the coupling of its spins.", "The magnetic order is undecided, since the lowest states are too close to rank with confidence. One of them has opposed spins and no net moment, and the values are for another.", "This is the lowest state found from 32 collinear starts. The list's distances and energies, per Cr or Np atom, are from rougher runs with fewer k-points, on one structure close to the final one. With the two compared states relaxed and with the full k-points, the best other state lies 0.2 meV per Cr or Np atom higher. The gap depends on the order: in r²SCAN and on the same k-points, another state, with opposed spins and no net moment, has a gap that is 0.12 eV wider. In the rougher runs, an opposed order at +2.3 meV per Cr or Np atom has a gap in r²SCAN that is 0.33 eV wider than parallel spins'. The list leaves out further states, from +18.8 up.", "Parallel spins gain 75 meV per Cr or Np atom on leaving the crystal's symmetry, under which the electrons share a degenerate level's orbitals equally. That comes from filling some of those orbitals rather than others, together with the distortion, and mostly from the filling if the atoms hardly move.", "A distortion to a lower symmetry strains the crystal by up to 2.5% and shifts atoms by up to 0.10 Å, which is averaged out in the structure that is given. Before that averaging, Cr has 6 O (2 at 1.81, 2 at 1.98 and 2 at 1.99 Å); Np has 6 O (2 at 2.01, 2 at 2.02 and 2 at 2.17 Å)."]}}